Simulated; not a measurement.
{"formula": "Mg2PtAl6", "space_group": "P-3m1", "property": "plasma frequency and Fermi velocity", "method": {"name": "r²SCAN", "program": "The DFT code and BoltzTraP2 26.3.1", "known_error": "In our tests on 28 metals, its plasma frequencies missed the measured ones by 13% in the median and were mostly too high, most of all in the magnets Fe and FeSn, at 1.7 and 2.6 times the measured."}, "notes": ["BoltzTraP2 interpolated the bands from 394 irreducible k-points. The sums over the Fermi surface are at 300 K, without spin–orbit coupling. The plasma frequency is Drude's, unscreened. All electrons are taken to have one mean free path λ, which isn't calculated. Correlations that make electrons heavier are left out."], "structure": {"cell": {"a": 5.431, "c": 6.249}, "sites": [["Mg", "2d", "1/3", "2/3", 0.0894], ["Pt", "1a", 0, 0, 0], ["Al", "6i", 0.1685, 0.8315, 0.6738]], "relaxed_in": "r²SCAN", "starting_structure": "a calculated one from the Alexandria database"}, "values": {"plasma_frequency_eV": 5.31, "rms_fermi_velocity_1e5_m_per_s": 7.5, "resistivity_times_mean_free_path_1e-16_ohm_m2": 14.0, "lowest_plasma_frequency_eV": 4.42, "highest_plasma_frequency_eV": 5.71, "resistivity_times_mean_free_path_along_best_axis_1e-16_ohm_m2": 12.4, "resistivity_times_mean_free_path_along_worst_axis_1e-16_ohm_m2": 18.8}, "ground_state": {"method": "r²SCAN", "program": "dft", "energy_above_hull_meV_per_atom": 99, "magnetic_order": "none"}, "notes_on_the_results": {"notes": ["The plasma frequency is 5.71 eV in the ab plane and 4.42 along c, with a root mean square of 5.31. On their own k-mesh, these sums have 0.34 states per eV and atom at the Fermi level.", "The resistivity times λ is 12.4 × 10⁻¹⁶ Ω m² in the ab plane and 18.8 along c, with a harmonic mean of 14.0."]}, "run_times": {"this_property": ["r²SCAN single point with band energies (9 atoms, 7×7×7 k-mesh, bands at 62 k-points): 7 s on 4 vCPUs (Intel Xeon).", "r²SCAN single point with band energies, 4 runs (9 atoms, 7×7×7 k-mesh): from 5 s (bands at 165 k-points) to 9 s (bands at 320 k-points) on 16 vCPUs (Intel Xeon), summing to 29 s.", "BoltzTraP2, band interpolation and Boltzmann transport, 3 runs (9 atoms, 6 bands): from 9 s (62 irreducible k-points) to 13 s (394 irreducible k-points) on 4 vCPUs (AMD EPYC), summing to 32 s.", "Together these used 10 vCPU-minutes."]}}